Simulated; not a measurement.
{"formula": "Y2Cr2C3", "space_group": "C2/m", "property": "Raman spectrum", "method": {"name": "harmonic modes at Γ, from force constants by displacements in r²SCAN", "program": "The DFT code, with our own scripts for the modes and their symmetries", "known_error": "In our tests on 8 metals, half of 23 measured Raman lines were met within 2.1%, but three were 13 to 15% off."}, "notes": ["Only a few kinds of bond are examined in naming a mode's motion, so it may also stretch others.", "The lines' areas aren't calculated.", "Scattering by magnons is left out.", "The k-points can move a metal's low modes far: in our tests a denser mesh raised one by half in one metal, and made a large imaginary one real in another.", "The remaining notes are on the crystal's structure and ground state.", "r²SCAN can give a metal moments that are too large, or that the real one lacks, and can choose the wrong order."], "caution": "Some of these results are doubtful; see the notes after them.", "structure": {"cell": {"a": 10.409, "b": 3.398, "c": 5.547, "beta": 105.75}, "sites": [["Y", "4i", 0.3943, 0, 0.6824], ["Cr", "4i", 0.1562, 0, 0.8906], ["C", "2a", 0, 0, 0], ["C", "4i", 0.2874, 0, 0.2276]], "relaxed_in": "r²SCAN", "starting_structure": "a calculated one from the Materials Project"}, "values": {"lines_allowed_by_symmetry": 9, "strongest_line_cm-1": null, "strongest_line_percent_of_area": null, "strongest_line_efficiency_1e-9_per_cm_per_sr": null, "total_efficiency_1e-9_per_cm_per_sr": null, "lines": [{"frequency_cm-1": 146, "symmetry": "Bg", "kinetic_energy_and_motion": "Y 100%"}, {"frequency_cm-1": 173, "symmetry": "Ag", "kinetic_energy_and_motion": "Y 97%"}, {"frequency_cm-1": 208, "symmetry": "Ag", "kinetic_energy_and_motion": "Y 97%"}, {"frequency_cm-1": 288, "symmetry": "Bg", "kinetic_energy_and_motion": "Cr 84%, C 16%"}, {"frequency_cm-1": 290, "symmetry": "Ag", "kinetic_energy_and_motion": "Cr 92%"}, {"frequency_cm-1": 371, "symmetry": "Ag", "kinetic_energy_and_motion": "Cr 61%, C 39%"}, {"frequency_cm-1": 454, "symmetry": "Ag", "kinetic_energy_and_motion": "C 57%, Cr 40%"}, {"frequency_cm-1": 565, "symmetry": "Bg", "kinetic_energy_and_motion": "C 84%, Cr 16%; stretches Cr–C"}, {"frequency_cm-1": 585, "symmetry": "Ag", "kinetic_energy_and_motion": "C 97%; stretches Cr–C"}], "optical_modes_by_where_symmetry_allows_them": {"Raman": "6Ag + 3Bg", "infrared": "3Au + 6Bu"}}, "ground_state": {"method": "r²SCAN", "program": "dft", "energy_above_hull_meV_per_atom": 0, "magnetic_order": "antiferromagnetic"}, "notes_on_the_results": {"notes": ["In r²SCAN the crystal has no gap, so any laser would be in resonance.", "A separate calculation of its harmonic spectrum, by frozen waves, found no imaginary mode at its own wavevectors."]}, "run_times": {"this_property": ["r²SCAN finite-difference Γ-point phonons with their ground state (14 atoms, 486 k-points, spin-polarised): 45 min on 16 vCPUs (AMD EPYC)."]}}